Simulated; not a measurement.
{"material": "amorphous Ga₀.₆Mg₀.₄O₁.₁₁N₀.₁₂ on GaN", "family": "amorphous insulators on GaN and silicon carbide", "design": {"channel": "GaN", "host": "Ga", "guest": "Mg", "share": 0.4, "nitrogen": 0.1}, "what": "one cell of amorphous Ga₀.₆Mg₀.₄O₁.₁₁N₀.₁₂", "formula": "Ga35Mg23N7O65", "method": "Quenched from the melt with the learned potential PET-MAD, which also gave the vibrations, and relaxed with its cell in r²SCAN (our DFT code). The gap with vibrations is from one snapshot, so its difference from the gap at rest is noisy. A gap is at Γ. It passes over one filled level for every 20 anions, and up to as many empty ones that are spread over fewer than ten atoms. The optical permittivity is from r²SCAN in VASP.", "check_against_measurements": {"summary": "Barriers for holes were compared with 18 photoemission values from three groups, mostly of simple oxides on GaN. A change of insulator within one group's values was 0.63 eV off, against 1.03 eV for predicting no change, but among the metal oxides alone it was hardly better than predicting no change. Barriers for electrons failed the same check (1.6 eV off, no better than no change), and oxynitrides, the interface's own dipole and the other properties are unchecked.", "properties": {"barrier for holes": {"bar": "missed, with an error in a change of 0.63 eV, where 0.5 was allowed and predicting no change gives 1.03", "least_change_taken_as_resolved": "0.65 eV"}}, "failed": {"barrier for electrons": "an error in a change of 1.63 eV, against a bar of 0.50 and 1.60 for predicting no change"}}, "known_limit": "Against 12 measured cases on GaN and SiC, ten of this method's conduction edges were within about 0.8 eV, as often high as low. MgO's was about 3 eV too low, and that of an oxide of Al and Ti 1.5 eV too high. So a change in the barrier for electrons between insulators was no better than predicting none.", "caveats": ["By our own rule, a cell is partly crystallised if its cations' strongest Bragg peak is over half a perfect crystal's. Glassy ones have 0.15 to 0.4 of it, and some lie between.", "The hybrid's gaps of these glasses can miss those of real films by about 2 eV either way. Silica's is 9.9 eV against a measured 8.9 (Afanas'ev and Stesmans, 2000), and MgO's barriers on GaN are 2.3 eV for holes and 0.1 for electrons, against a measured 1.2 and 2.8 (Supardan and colleagues, 2019)."], "quench_ps": 14.4, "partly_crystallised": false, "density_g_cm3": 4.514, "optical_permittivity_zz": 3.521, "gap_ev": {"r2scan": 2.465, "hse06": 3.453, "dielectric_dependent_pbe0": 4.49, "dielectric_dependent_pbe0_with_vibrations": 4.316}, "cations": {"Ga": {"anions_around": 4.314, "median_bond_angstrom": 1.889}, "Mg": {"anions_around": 4.696, "median_bond_angstrom": 2.048}}, "largest_force_left_ev_angstrom": 0.025, "structure_from_learned_potential": {"lattice_angstrom": [[11.523, 0.0, 0.0], [0.0, 11.523, 0.0], [0.0, 0.0, 11.523]], "sites_fractional": [["Ga", 0.3047, 0.0695, 0.4508], ["Ga", 0.7933, 0.6146, 0.3602], ["Ga", 0.5904, 0.0218, 0.5737], ["O", 0.1074, 0.5622, 0.3805], ["O", 0.6527, 0.1669, 0.5513], ["Ga", 0.0708, 0.0814, 0.6305], ["Ga", 0.8902, 0.0943, 0.8435], ["Ga", 0.5837, 0.7534, 0.2722], ["N", 0.1113, 0.1151, 0.2499], ["O", 0.0042, 0.331, 0.3048], ["O", 0.8007, 0.1293, 0.3427], ["Ga", 0.924, 0.6925, 0.5973], ["Mg", 0.507, 0.4794, 0.9372], ["O", 0.4085, 0.7068, 0.7587], ["O", 0.8556, 0.6926, 0.8624], ["O", 0.5029, 0.4716, 0.7606], ["O", 0.0204, 0.7791, 0.4979], ["Mg", 0.7539, 0.2806, 0.9755], ["Mg", 0.905, 0.0407, 0.0657], ["O", 0.4769, 0.9437, 0.1194], ["Ga", 0.8436, 0.8274, 0.2053], ["O", 0.3176, 0.2045, 0.3649], ["O", 0.2589, 0.1289, 0.7249], ["O", 0.5701, 0.1177, 0.2934], ["O", 0.5184, 0.8206, 0.3964], ["Ga", 0.7067, 0.1715, 0.2182], ["Mg", 0.3524, 0.8006, 0.3809], ["O", 0.9192, 0.9518, 0.9195], ["O", 0.5435, 0.7061, 0.1254], ["Mg", 0.9562, 0.0643, 0.3352], ["O", 0.9373, 0.9522, 0.2079], ["O", 0.6362, 0.5916, 0.917], ["O", 0.4407, 0.0979, 0.5276], ["Ga", 0.3989, 0.631, 0.1258], ["Mg", 0.9967, 0.793, 0.8769], ["O", 0.696, 0.8651, 0.2443], ["Mg", 0.2672, 0.3839, 0.5353], ["O", 0.0076, 0.179, 0.7457], ["O", 0.5307, 0.2341, 0.7614], ["Ga", 0.1487, 0.2452, 0.3511], ["Ga", 0.3463, 0.4217, 0.7695], ["O", 0.73, 0.0678, 0.0951], ["Mg", 0.9853, 0.3562, 0.9836], ["Ga", 0.1069, 0.54, 0.7492], ["O", 0.1654, 0.0242, 0.5111], ["O", 0.523, 0.6261, 0.5614], ["O", 0.8383, 0.4634, 0.3854], ["Ga", 0.1668, 0.711, 0.1112], ["Ga", 0.7575, 0.4645, 0.5568], ["Ga", 0.1872, 0.1526, 0.0924], ["O", 0.341, 0.9167, 0.8738], ["Ga", 0.5261, 0.5114, 0.4369], ["Mg", 0.9984, 0.4197, 0.4731], ["Ga", 0.9228, 0.629, 0.1106], ["N", 0.7339, 0.3241, 0.1655], ["Ga", 0.4499, 0.2243, 0.9673], ["O", 0.8947, 0.8221, 0.6821], ["O", 0.3559, 0.6581, 0.2779], ["Ga", 0.8313, 0.9489, 0.6025], ["O", 0.5123, 0.3675, 0.3025], ["O", 0.7722, 0.2096, 0.8195], ["N", 0.7009, 0.9211, 0.5117], ["O", 0.3278, 0.3065, 0.8898], ["Mg", 0.1518, 0.8558, 0.5798], ["O", 0.9171, 0.1942, 0.9896], ["Ga", 0.1724, 0.9593, 0.2487], ["O", 0.7743, 0.0038, 0.7452], ["Ga", 0.5744, 0.6177, 0.7197], ["Ga", 0.8635, 0.3889, 0.2399], ["O", 0.8668, 0.3446, 0.5789], ["Ga", 0.2949, 0.6847, 0.8695], ["Ga", 0.7879, 0.5537, 0.8484], ["O", 0.162, 0.1137, 0.9378], ["O", 0.2268, 0.3921, 0.2841], ["O", 0.3345, 0.5293, 0.8999], ["Mg", 0.3515, 0.6405, 0.5989], ["O", 0.361, 0.5043, 0.457], ["O", 0.1112, 0.9449, 0.7266], ["O", 0.6305, 0.8614, 0.9342], ["O", 0.7863, 0.6413, 0.5205], ["Ga", 0.3512, 0.8953, 0.0332], ["O", 0.2463, 0.5043, 0.6688], ["O", 0.6322, 0.6052, 0.3327], ["O", 0.1516, 0.7948, 0.2589], ["O", 0.5398, 0.0963, 0.9378], ["O", 0.4514, 0.4813, 0.1052], ["Mg", 0.8116, 0.1945, 0.5079], ["Ga", 0.549, 0.3512, 0.6567], ["O", 0.1382, 0.3149, 0.0739], ["N", 0.908, 0.693, 0.2758], ["Mg", 0.6405, 0.1102, 0.792], ["Mg", 0.8825, 0.3156, 0.7462], ["Mg", 0.4185, 0.0646, 0.2233], ["O", 0.7909, 0.721, 0.0879], ["O", 0.1255, 0.3018, 0.5005], ["O", 0.3616, 0.1956, 0.111], ["Mg", 0.4934, 0.8573, 0.7889], ["Mg", 0.1629, 0.2416, 0.8259], ["O", 0.9329, 0.0631, 0.5348], ["O", 0.0274, 0.7324, 0.0432], ["O", 0.1937, 0.5505, 0.1263], ["O", 0.1396, 0.6845, 0.8168], ["O", 0.9931, 0.5518, 0.636], ["Mg", 0.5504, 0.238, 0.4259], ["O", 0.5148, 0.0087, 0.714], ["Mg", 0.2314, 0.4316, 0.9889], ["Mg", 0.7666, 0.8367, 0.8068], ["Ga", 0.4116, 0.1511, 0.6849], ["Ga", 0.0944, 0.4297, 0.1916], ["O", 0.3804, 0.3165, 0.6355], ["N", 0.9485, 0.4717, 0.1231], ["Mg", 0.6261, 0.7632, 0.5341], ["O", 0.8501, 0.4145, 0.889], ["N", 0.6125, 0.3956, 0.515], ["Ga", 0.6048, 0.9882, 0.0351], ["O", 0.6299, 0.7687, 0.715], ["Ga", 0.2185, 0.0083, 0.8294], ["Ga", 0.6543, 0.7203, 0.0095], ["Ga", 0.2606, 0.545, 0.3378], ["Ga", 0.0492, 0.7105, 0.3594], ["N", 0.3093, 0.7358, 0.0309], ["O", 0.7178, 0.5219, 0.7064], ["O", 0.1041, 0.4099, 0.851], ["O", 0.2359, 0.9798, 0.1039], ["O", 0.5719, 0.3291, 0.0008], ["Ga", 0.5834, 0.3926, 0.1602], ["O", 0.275, 0.7642, 0.5216], ["Mg", 0.6738, 0.9874, 0.3551], ["O", 0.3188, 0.9628, 0.3298], ["Mg", 0.366, 0.3135, 0.239]]}, "structure_after_r2scan": {"lattice_angstrom": [[11.477, -0.037, 0.111], [-0.037, 11.393, -0.075], [0.111, -0.075, 11.642]], "sites_fractional": [["Ga", 0.3059, 0.0728, 0.4486], ["Ga", 0.7946, 0.6131, 0.3606], ["Ga", 0.5912, 0.0262, 0.5762], ["O", 0.1046, 0.5642, 0.3788], ["O", 0.6494, 0.1768, 0.5684], ["Ga", 0.0682, 0.0789, 0.631], ["Ga", 0.8875, 0.0963, 0.8427], ["Ga", 0.5788, 0.7368, 0.2666], ["N", 0.1133, 0.1167, 0.2508], ["O", 0.0095, 0.3338, 0.3046], ["O", 0.8121, 0.1635, 0.3436], ["Ga", 0.9265, 0.6936, 0.5964], ["Mg", 0.5084, 0.4783, 0.9382], ["O", 0.4114, 0.7065, 0.7592], ["O", 0.8582, 0.6956, 0.8568], ["O", 0.5074, 0.4685, 0.7602], ["O", 0.0221, 0.7808, 0.495], ["Mg", 0.7541, 0.2832, 0.9781], ["Mg", 0.9034, 0.0411, 0.0629], ["O", 0.4758, 0.9456, 0.1228], ["Ga", 0.8386, 0.8292, 0.2045], ["O", 0.3251, 0.2031, 0.3556], ["O", 0.257, 0.1282, 0.7271], ["O", 0.5695, 0.1134, 0.2992], ["O", 0.5186, 0.818, 0.3894], ["Ga", 0.708, 0.1683, 0.2257], ["Mg", 0.3515, 0.7999, 0.3801], ["O", 0.9125, 0.951, 0.9159], ["O", 0.5395, 0.6917, 0.1214], ["Mg", 0.9531, 0.0728, 0.3321], ["O", 0.9308, 0.9572, 0.2068], ["O", 0.6373, 0.5913, 0.9141], ["O", 0.4417, 0.0976, 0.5259], ["Ga", 0.3876, 0.6224, 0.1241], ["Mg", 0.9978, 0.7919, 0.882], ["O", 0.6865, 0.8564, 0.2362], ["Mg", 0.2698, 0.3836, 0.5429], ["O", 0.0071, 0.1792, 0.7462], ["O", 0.5237, 0.2335, 0.7711], ["Ga", 0.1543, 0.2491, 0.3476], ["Ga", 0.3508, 0.4201, 0.7709], ["O", 0.7302, 0.0654, 0.1004], ["Mg", 0.9846, 0.359, 0.9852], ["Ga", 0.1079, 0.5407, 0.7524], ["O", 0.1685, 0.0253, 0.5134], ["O", 0.5263, 0.6268, 0.5616], ["O", 0.8398, 0.4621, 0.3874], ["Ga", 0.1649, 0.7139, 0.1085], ["Ga", 0.7593, 0.4641, 0.5542], ["Ga", 0.1886, 0.1524, 0.0908], ["O", 0.3402, 0.9162, 0.875], ["Ga", 0.5278, 0.5078, 0.4388], ["Mg", 0.0008, 0.4195, 0.4701], ["Ga", 0.9211, 0.6267, 0.113], ["N", 0.7337, 0.322, 0.1653], ["Ga", 0.4535, 0.2238, 0.9602], ["O", 0.8904, 0.826, 0.6749], ["O", 0.3561, 0.6555, 0.2784], ["Ga", 0.8277, 0.9511, 0.598], ["O", 0.5137, 0.3679, 0.3034], ["O", 0.7703, 0.2134, 0.8215], ["N", 0.6982, 0.9269, 0.5048], ["O", 0.3273, 0.3057, 0.8896], ["Mg", 0.1536, 0.8553, 0.5775], ["O", 0.9158, 0.1951, 0.9876], ["Ga", 0.1745, 0.9614, 0.25], ["O", 0.7713, 0.0065, 0.7418], ["Ga", 0.5763, 0.6168, 0.7191], ["Ga", 0.8642, 0.3805, 0.244], ["O", 0.87, 0.3466, 0.5805], ["Ga", 0.2976, 0.6861, 0.8718], ["Ga", 0.7891, 0.5555, 0.8451], ["O", 0.1587, 0.1094, 0.9385], ["O", 0.2295, 0.3956, 0.281], ["O", 0.3395, 0.5303, 0.9022], ["Mg", 0.3546, 0.6418, 0.6016], ["O", 0.3612, 0.5041, 0.4612], ["O", 0.1101, 0.9423, 0.725], ["O", 0.63, 0.8597, 0.9361], ["O", 0.7883, 0.6435, 0.5189], ["Ga", 0.3532, 0.8975, 0.0332], ["O", 0.2501, 0.5025, 0.6744], ["O", 0.6336, 0.5982, 0.3324], ["O", 0.1496, 0.7966, 0.2564], ["O", 0.5425, 0.0916, 0.9391], ["O", 0.443, 0.4699, 0.1088], ["Mg", 0.809, 0.1981, 0.5102], ["Ga", 0.5555, 0.3424, 0.6571], ["O", 0.1384, 0.3141, 0.0731], ["N", 0.905, 0.6961, 0.2746], ["Mg", 0.6388, 0.1119, 0.7926], ["Mg", 0.8829, 0.3191, 0.7466], ["Mg", 0.4134, 0.0733, 0.2226], ["O", 0.791, 0.7183, 0.0854], ["O", 0.1308, 0.3043, 0.4971], ["O", 0.3636, 0.1978, 0.1057], ["Mg", 0.4971, 0.8581, 0.7914], ["Mg", 0.1608, 0.2397, 0.8301], ["O", 0.9321, 0.0656, 0.5347], ["O", 0.0254, 0.7323, 0.0439], ["O", 0.1951, 0.5522, 0.1209], ["O", 0.1423, 0.6856, 0.8215], ["O", 0.9982, 0.5557, 0.6386], ["Mg", 0.5458, 0.2386, 0.4269], ["O", 0.5111, 0.0086, 0.713], ["Mg", 0.2329, 0.4306, 0.9878], ["Mg", 0.771, 0.8404, 0.8066], ["Ga", 0.4098, 0.1486, 0.6858], ["Ga", 0.0958, 0.4313, 0.1913], ["O", 0.3854, 0.3125, 0.6337], ["N", 0.9483, 0.4694, 0.1276], ["Mg", 0.6328, 0.7627, 0.5381], ["O", 0.8529, 0.4188, 0.8901], ["N", 0.6142, 0.3943, 0.5152], ["Ga", 0.6058, 0.9875, 0.0384], ["O", 0.6336, 0.7699, 0.7152], ["Ga", 0.217, 0.0051, 0.828], ["Ga", 0.6542, 0.7189, 0.0098], ["Ga", 0.2608, 0.5455, 0.3471], ["Ga", 0.046, 0.713, 0.3556], ["N", 0.3104, 0.7372, 0.0318], ["O", 0.7218, 0.5219, 0.7043], ["O", 0.1056, 0.4109, 0.8535], ["O", 0.2371, 0.9819, 0.1052], ["O", 0.5749, 0.3297, 0.9997], ["Ga", 0.5854, 0.3912, 0.16], ["O", 0.2779, 0.7619, 0.5215], ["Mg", 0.6236, 0.9567, 0.3532], ["O", 0.3197, 0.9619, 0.3297], ["Mg", 0.3695, 0.323, 0.2285]]}, "run_times": ["r²SCAN and HSE06 on the channel's crystal in our DFT code (4 atoms): 11 s on 16 vCPUs (Intel Xeon).", "melt, quench and vibrations of the glass with PET-MAD, 6 runs (130 atoms): 2,520 to 3,074 s each on 4 vCPUs (AMD EPYC).", "r²SCAN relaxation of the glass in our DFT code, 6 runs (130 atoms): 175 to 736 s each on 16 vCPUs (Intel Xeon).", "levels of the glass in our DFT code, once with HSE06 and twice with dielectric-dependent PBE0, 6 runs (130 atoms): 606 to 897 s each on 16 vCPUs (Intel Xeon).", "melt and quench of the insulator on the channel with PET-MAD, 10 runs (311 atoms): 611 to 3,548 s each on 16 vCPUs (AMD EPYC, Intel Xeon).", "r²SCAN relaxation of the stack in our DFT code, 10 runs (401 atoms): 311 to 645 s each on 16 vCPUs (AMD EPYC, Intel Xeon)."]}